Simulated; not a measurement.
{"formula": "Pt5B2", "space_group": "C2/c", "property": "orbital make-up of the electronic states", "method": {"name": "r²SCAN, with Löwdin's projections of the states", "program": "our DFT code", "known_error": "In our tests on 61 crystals, our DFT code and VASP agreed within 0.05 eV on a centre and 1 point on a share nine times in ten, but another choice of orbitals often changes a share by 10 to 60% of itself, and typically moves a centre by 0.1 eV, or by 0.3 for an early metal's d and 0.7 for a metal's p."}, "notes": ["Our DFT code projects the states on free atoms' orbitals, made orthogonal by Löwdin's method, and our own script averages over energy, so counts and shares are approximate.", "A shell's centre is the mean energy of the middle 80% of its filled states, over all its element's atoms, and its marks are the means around their 10% and 90% points. Its count includes its share of the bonds, so a formally empty shell has one too.", "Energies are from the Fermi level, and states are counted down to −12 eV, or −17 for B 2p. A shell may have gaps between its marks, so its centre is a mean and needn't be a level. Weight in a distant band can pull a mark far out, and the centre too.", "Densities of states are of both spins, and are converged to about 5%, except beside narrow peaks and in dips. Those at the Fermi level are averaged over about 0.1 eV, so beside a steep edge they take in its tail.", "The rest of the states lies in shells that aren't named, such as most elements' outer s, or in no orbital, as between the atoms. Most metals' empty p shells aren't projected on, so their neighbours' counts and shares take in part of that weight.", "These states are calculated without spin–orbit coupling, which would split Pt 5d."], "values": {"filled_shells": {"Pt 5d": {"electrons_per_atom": 8.9, "centre_eV": -3.66, "lower_mark_eV": -6.7, "upper_mark_eV": -1.0}, "B 2p": {"electrons_per_atom": 2.5, "centre_eV": -5.64, "lower_mark_eV": -7.9, "upper_mark_eV": -1.9}}, "states_at_the_fermi_level_per_eV_per_atom": 0.31, "mean_states_per_eV_per_atom_in_ranges_from_the_fermi_level": {"−1.5 to 0 eV": 0.82, "−0.3 to 0 eV": 0.36, "0 to 0.3 eV": 0.34, "0 to 1.5 eV": 0.3}, "shares_at_the_fermi_level_percent": {"Pt 5d": 70, "B 2p": 14, "the rest": 16}, "states_at_the_fermi_level_per_eV_per_atom_of_its_element": {"Pt 5d": 0.3, "B 2p": 0.16}}, "structure": {"cell": {"a": 12.976, "b": 5.129, "c": 5.482, "beta": 95.93}, "sites": [["Pt", "4e", 0, 0.0593, 0.25], ["Pt", "8f", 0.0959, 0.4182, 0.9209], ["Pt", "8f", 0.2125, 0.0444, 0.3204], ["B", "8f", 0.1128, 0.2026, 0.5744]], "relaxed_in": "r²SCAN", "starting_structure": "a calculated one from the Alexandria database"}, "ground_state": {"method": "r²SCAN", "program": "our DFT code", "energy_above_hull_meV_per_atom": 72, "magnetic_order": "none"}, "notes_on_the_results": {"notes": ["Within 1.5 eV of the Fermi level the density of states, per eV and atom and averaged over about 0.1 eV, is highest (1.25) at the lower end of that range. Within 1.5 eV of the Fermi level it is lowest (0.24) at the upper end of that range.", "The remaining notes are on the crystal's structure and ground state.", "Another structure of this formula, one from Alexandria in space group C2/c too but with its atoms arranged differently, lies 34 meV per atom below the crystal."]}, "run_times": {"this_property": ["Our DFT code, r²SCAN single point with density of states (14 atoms, 448 k-points, 2,352-point k-mesh for the density of states): 69 s on 16 vCPUs (AMD EPYC)."]}}